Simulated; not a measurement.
{"formula": "Ca2Ni6BP", "space_group": "R-3m", "property": "plasma frequency and Fermi velocity", "method": {"name": "r²SCAN", "program": "The DFT code and BoltzTraP2 26.3.1", "known_error": "In our tests on 28 metals, its plasma frequencies missed the measured ones by 13% in the median and were mostly too high, most of all in the magnets Fe and FeSn, at 1.7 and 2.6 times the measured."}, "notes": ["BoltzTraP2 interpolated the bands from 1144 irreducible k-points. The sums over the Fermi surface are at 300 K, without spin–orbit coupling. The plasma frequency is Drude's, unscreened. All electrons are taken to have one mean free path λ, which isn't calculated. Correlations that make electrons heavier are left out."], "values": {"plasma_frequency_eV": 2.52, "rms_fermi_velocity_1e5_m_per_s": 2.29, "resistivity_times_mean_free_path_1e-16_ohm_m2": 19.9, "lowest_plasma_frequency_eV": 2.47, "highest_plasma_frequency_eV": 2.55, "resistivity_times_mean_free_path_along_best_axis_1e-16_ohm_m2": 19.3, "resistivity_times_mean_free_path_along_worst_axis_1e-16_ohm_m2": 20.2}, "structure": {"cell": {"a": 5.472, "c": 15.795}, "sites": [["Ca", "6c", 0, 0, 0.2168], ["Ni", "18h", 0.1483, 0.8517, 0.6111], ["B", "3a", 0, 0, 0], ["P", "3b", 0, 0, 0.5]], "relaxed_in": "r²SCAN", "starting_structure": "a calculated one from the Alexandria database"}, "ground_state": {"method": "r²SCAN", "program": "dft", "energy_above_hull_meV_per_atom": 69, "magnetic_order": "none"}, "notes_on_the_results": {"notes": ["The plasma frequency is 2.55 eV in the ab plane and 2.47 along c, with a root mean square of 2.52. On their own k-mesh, these sums have 0.63 states per eV and atom at the Fermi level.", "The resistivity times λ is 20.2 × 10⁻¹⁶ Ω m² in the ab plane and 19.3 along c, with a harmonic mean of 19.9."]}, "run_times": {"this_property": ["r²SCAN single point with band energies (10 atoms, 7×7×7 k-mesh, bands at 72 k-points): 20 s on 4 vCPUs (AMD EPYC).", "r²SCAN single point with band energies, 6 runs (10 atoms, 7×7×7 k-mesh): from 9 s (bands at 189 k-points) to 19 s (bands at 320 k-points) on 16 vCPUs, summing to 88 s.", "BoltzTraP2, band interpolation and Boltzmann transport, 4 runs (10 atoms): from 3 s (6 bands, 72 irreducible k-points) to 8 s (7 bands, 1,144 irreducible k-points) on 4 vCPUs, summing to 20 s.", "Together these used 26 vCPU-minutes."]}}